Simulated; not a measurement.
{"reaction": "[Ge(OH)₆]²⁻ + H₂O₂ ⇌ [Ge(HO₂)(OH)₅]²⁻ + H₂O", "what": "Exchange of hydroxide, oxide or water for H₂O₂, to give Ge(IV) with 1 × peroxide, at a net charge of −2", "ligand": {"name": "peroxide", "as_a_neutral_molecule": "H₂O₂", "SMILES_without_its_movable_protons,_and_with_its_donors_numbered": "[O-:1][O-:2]"}, "about": "An equilibrium in water at 25 °C and infinite dilution, of the sort that decides what wet etches, cleans and polishes dissolve and keep in solution. A complex here has one central atom, and is given in its lowest form found, with whatever number of bound waters that has. Ions and ligands are crossed to fill series, so many of these species would really precipitate, polymerise or react further, or form too slowly to be seen, and none of that is considered.", "series": ["Exchange of hydroxide, oxide or water for H₂O₂, to give M(IV) with 1 × peroxide, at a net charge of −2", "Exchange of hydroxide, oxide or water for L, with a charge of 0, to give Ge(IV) with 1 × L, at a net charge of −2", "Exchange of hydroxide, oxide or water for H₂O₂, to give Ge(IV) with n × peroxide, at a net charge of −2", "Exchange of hydroxide, oxide or water for H₂O₂, to give Ge(IV) with 1 × peroxide, at a net charge of q"], "method": {"solvent": "There are two models of the water, both inside a continuum. The fuller one gives each solute 12 explicit outer waters, beyond any that are bound to its centre. The other has no outer waters. The continuum has no hydrogen bonds, and hydrates small or highly charged ions too weakly, so without outer waters a reaction that neutralises charge is often too favourable by many powers of ten.", "structures": "The learned potential OrbMol-v2, with a cheap continuum and corrections from DFT, searched the number of bound waters, the donors, the protons' places, the shape and the conformation. The lowest forms were then relaxed in B3LYP-D4 by PySCF, in C-PCM water with SMD's radii, with def2-SVP on H to F, def2-TZVP on heavier atoms (less the main groups' f functions), and diffuse functions on N, chalcogens and halogens. They were ranked by their free energy in ωB97M-V, the main method, less 8 kJ/mol for each bound water, which is our estimate of its gain from outer waters. The lowest was given outer waters, as were any close second and any likely form with one or two more bound waters, which may last only among outer ones. The lowest of those was then taken, by that method and the potential's vibrations, or by DFT's own where those were in doubt. It's used in every method. The model with no outer waters uses the form from which that cluster was begun, which needn't be its own lowest. Except under its clusters, a species is described below as it is with no outer waters.", "outer_waters": "The learned potential searched about 250 arrangements of the outer waters on that form, and B3LYP-D4 relaxed the whole of the likeliest cluster in which the solute keeps its protons and ligands. Its vibrations are from one-sided differences of DFT's forces, less the potential's estimate of their anharmonic error. A solute X has the chemical potential of X(H₂O)₁₂, less that of (H₂O)₁₂ at a twelfth of the liquid's concentration. One minimum so stands for the liquid's many arrangements. Bound waters may come off as it relaxes, which leaves more than 12 outer ones, and those further ones are subtracted at water's own chemical potential. The solute's conformation isn't searched again among the waters, so it may keep an inner hydrogen bond that they would really open. A free ligand, or an ion with only water's ligands, usually has the mean of two or three independent searches. Any CCSD(T) value with outer waters is ωB97M-V's, plus what CCSD(T) changes in the reaction without them, in which each proton is for this counted as H₃O⁺ less H₂O. There is none if a species has another form among the waters.", "free_energies": "All methods share the terms for nuclear motion: a rigid rotor with B3LYP-D4's unscaled harmonic vibrations, from differences of its forces, with Grimme's free-rotor entropy for modes under about 100 cm⁻¹. Small imaginary wavenumbers, which waters' nearly free turns often give, count as real. The terms include the spin's multiplicity and the symmetry number, which for a complex and its clusters is that of its donors on the nearest ideal polyhedron, halved if it's chiral and its ligand isn't. A linear complex has the whole molecule's, if that is larger. Other forms, conformers and orbital degeneracy aren't counted. Solutes are at 1 mol/L, and water is the pure liquid.", "energies": "Final energies are single points by PySCF, in the def2-TZVPD basis with density fitting, in SMD's continuum of water at 25 °C, with SMD18's radii for Br and I and at least 2 Å for each metal. Elements past Kr have def2's scalar-relativistic core potentials, and there is no other relativity, no spin–orbit coupling and no counterpoise correction. The second continuum is C-PCM, with 1.2 times the van der Waals radii (1.32 Å for H, and at least 2.4 Å for metals) and no surface tensions. The values in a vacuum are on the same structures. There most ions with two or more negative charges don't bind their last electrons, which only the basis holds in. CCSD(T) is a composite estimate of its basis limit in a vacuum, with ωB97M-V's solvation energy added: Hartree–Fock in quadruple zeta, MP2's correlation extrapolated from triple and quadruple zeta (both by PySCF), and Psi4's DLPNO-CCSD(T) less its local MP2 in triple zeta, with its normal cut-offs, but for a tight one on pairs and looser ones on triples. The bases are jun-cc-pV(n+d)Z for H, B to F and Al to Cl, cc-pwCVnZ for the d block, and aug-cc-pwCVnZ less its highest diffuse shell for the heavier p block, with core potentials from Cu on. The d block's outer cores and the heavier p block's d shells are correlated, and other cores are frozen. On 14 small reactions of ours, the local approximation was 0.014 eV (0.6% of their mean size) from canonical CCSD(T) on average, and at most 0.04 eV (3%), and bound every complex a little too weakly.", "water": "With outer waters, a water molecule's chemical potential is the step from (H₂O)₁₂ to (H₂O)₁₃, by the means of about 16 searches of each. Without them, it's that of one molecule in the continuum, at 55.34 mol/L.", "properties": "Charges, spins and Wiberg's bond orders are of ωB97M-V's orbitals in SMD, in intrinsic atomic orbitals that are built on the free atoms' Hartree–Fock orbitals. The frontier levels are that calculation's too, where the lowest empty one is often a diffuse state, and the dipole is about the centre of mass.", "tests": "Of 464 species that were searched again with twice the starts, 13 came out over 14 kJ/mol lower with outer waters, which is 2.5 powers of ten in a constant, and 13 as much higher. The largest fall was 25 kJ/mol. Of 925 searches of outer waters on ions that had several, 1 ended over 25 kJ/mol above their middle one, or the lower of two. Such a stray is left out, but wouldn't be noticed in a complex with a ligand, which nearly always has only one. In 189 reactions with no outer waters, ωB97M-V/def2-QZVPPD was 2.9 kJ/mol from the main method on average (4.2% of their free energies' mean size). In 189 reactions with no outer waters, ωB97M-V by Psi4 was 0.9 kJ/mol from the main method on average (1.3% of their free energies' mean size).", "runs": "The runs below include those on rival forms, whose warnings needn't apply to the forms that are used."}, "results": [{"model": "with 12 outer waters", "equation": "[Ge(OH)₆]²⁻ + H₂O₂ ⇌ [Ge(HO₂)(OH)₅]²⁻ + H₂O", "known_error": "We found too few measured constants of this sort to check it. As a rough guide, this is the check of our binding constants. Against 553 binding constants that were measured, or follow from measured constants, ωB97M-V's values with 12 outer waters were 2.5 powers of ten off on average (50% of their mean size), with a mean error of +1.8.", "scatter": "Independent searches of one solute's outer waters scatter by about 6 kJ/mol, which here is a standard deviation of about 1.3 in the value.", "log₁₀ K of exchange": {"ωB97M-V": 3.3, "PBE0-D3(BJ)": 3.5, "r²SCAN-D4": 3.2, "CCSD(T)": 4.1}, "agreement": "The 4 methods agree in sign, and span 0.9, or 27% of ωB97M-V's value. They share the structures and the model of the water, whose errors aren't in that spread."}, {"model": "with no outer waters", "equation": "[Ge(OH)₆]²⁻ + H₂O₂ ⇌ [Ge(HO₂)(OH)₅]²⁻ + H₂O", "known_error": "We found too few measured constants of this sort to check it. As a rough guide, this is the check of our binding constants. Against 553 binding constants that were measured, or follow from measured constants, ωB97M-V's values with no outer waters were 9.3 powers of ten off on average (185% of their mean size), with a mean error of +9.3.", "log₁₀ K of exchange": {"ωB97M-V": 3.7, "PBE0-D3(BJ)": 4.1, "r²SCAN-D4": 4.9, "LC-ωPBE-D3(BJ)": 3.6, "CCSD(T)": 4.4}, "agreement": "The 5 methods agree in sign, and span 1.3, or 35% of ωB97M-V's value. They share the structures and the model of the water, whose errors aren't in that spread.", "in_another_continuum": {"ωB97M-V in C-PCM": 5.1}}], "free_energy's_parts_kJ_per_mol": {"ωB97M-V energy in a vacuum": -66.1, "ωB97M-V SMD solvation": 34.3, "B3LYP-D4 nuclear motion, with spin and symmetry": 10.7, "total with no outer waters": -21.1, "ωB97M-V change to the model with outer waters": 2.3, "total with 12 outer waters": -18.8}, "species": [{"species": "[Ge(OH)₆]²⁻", "spin": "singlet", "coordination_number": 6, "shape": "octahedral", "bonds_to_the_centre": [{"donor": "OH", "B3LYP-D4_lengths_Å": [1.923, 1.923, 1.924, 1.924, 1.924, 1.924], "ωB97M-V_bond_orders": [0.54, 0.54, 0.54, 0.54, 0.54, 0.54]}], "ωB97M-V_charges_e": {"Ge": 1.64, "OH, on average": -0.61}, "most_positive_proton": {"on": "O", "ωB97M-V_charge_e": 0.369, "B3LYP-D4_bond_length_Å": 0.968}, "ωB97M-V_levels_eV": {"highest filled": -9.726, "lowest empty": 0.835}, "ωB97M-V_dipole_D": 0.03, "ωB97M-V_SMD_solvation_energy_kJ_per_mol": -951.3, "CCSD_T1_diagnostic": 0.0153, "B3LYP-D4_zero_point_energy_kJ_per_mol": 206.8, "B3LYP-D4_symmetric_stretch_of_the_bonds_to_the_centre_cm⁻¹": 544, "symmetry_number": 24, "searched": {"relaxations by the learned potential": 264, "constitutions ranked by DFT": 7, "forms that DFT began to relax": 6}, "its_clusters_with_outer_waters": [{"hydrogen_bonds_given_to_the_outer_waters": 4, "hydrogen_bonds_taken_from_them": 10, "ωB97M-V_charge_on_them_e": -0.78, "B3LYP-D4_bonds_to_the_centre_Å": {"OH": [1.905, 1.908, 1.915, 1.922, 1.926, 1.935]}, "ωB97M-V_chemical_potential_less_that_with_no_outer_waters_kJ_per_mol": -42.0}, {"hydrogen_bonds_given_to_the_outer_waters": 4, "hydrogen_bonds_taken_from_them": 10, "ωB97M-V_charge_on_them_e": -0.8, "B3LYP-D4_bonds_to_the_centre_Å": {"OH": [1.906, 1.907, 1.912, 1.922, 1.925, 1.933]}, "ωB97M-V_chemical_potential_less_that_with_no_outer_waters_kJ_per_mol": -44.6}, {"hydrogen_bonds_given_to_the_outer_waters": 2, "hydrogen_bonds_taken_from_them": 10, "ωB97M-V_charge_on_them_e": -0.8, "B3LYP-D4_bonds_to_the_centre_Å": {"OH": [1.903, 1.911, 1.911, 1.919, 1.929, 1.93]}, "ωB97M-V_chemical_potential_less_that_with_no_outer_waters_kJ_per_mol": -47.6}]}, {"species": "H₂O₂", "spin": "singlet", "the_ligands'_movable_protons_are_on": {"O": 2}, "most_positive_proton": {"on": "O", "ωB97M-V_charge_e": 0.427, "B3LYP-D4_bond_length_Å": 0.975}, "ωB97M-V_most_negative_donor's_charge_e": -0.43, "ωB97M-V_levels_eV": {"highest filled": -11.226, "lowest empty": 1.436}, "ωB97M-V_dipole_D": 2.77, "ωB97M-V_SMD_solvation_energy_kJ_per_mol": -37.8, "CCSD_T1_diagnostic": 0.012, "B3LYP-D4_zero_point_energy_kJ_per_mol": 68.7, "symmetry_number": 2, "searched": {"relaxations by the learned potential": 88, "constitutions ranked by DFT": 1, "forms that DFT began to relax": 1}, "its_clusters_with_outer_waters": [{"hydrogen_bonds_given_to_the_outer_waters": 2, "hydrogen_bonds_taken_from_them": 3, "ωB97M-V_charge_on_them_e": 0.06, "ωB97M-V_chemical_potential_less_that_with_no_outer_waters_kJ_per_mol": 17.4}, {"hydrogen_bonds_given_to_the_outer_waters": 2, "hydrogen_bonds_taken_from_them": 3, "ωB97M-V_charge_on_them_e": 0.05, "ωB97M-V_chemical_potential_less_that_with_no_outer_waters_kJ_per_mol": 14.0}, {"hydrogen_bonds_given_to_the_outer_waters": 2, "hydrogen_bonds_taken_from_them": 3, "ωB97M-V_charge_on_them_e": 0.04, "ωB97M-V_chemical_potential_less_that_with_no_outer_waters_kJ_per_mol": 11.1}]}, {"species": "[Ge(HO₂)(OH)₅]²⁻", "spin": "singlet", "coordination_number": 6, "shape": "octahedral", "opposite_each_other": ["O of HO₂ and OH", "OH and OH", "OH and OH"], "bonds_to_the_centre": [{"donor": "O of HO₂", "B3LYP-D4_lengths_Å": [1.984], "ωB97M-V_bond_orders": [0.47]}, {"donor": "OH", "B3LYP-D4_lengths_Å": [1.893, 1.897, 1.911, 1.912, 1.945], "ωB97M-V_bond_orders": [0.57, 0.57, 0.56, 0.56, 0.51]}], "ωB97M-V_charges_e": {"Ge": 1.63, "HO₂": -0.75, "OH, on average": -0.58}, "the_ligands'_movable_protons_are_on": {"O": 1}, "most_positive_proton": {"on": "O", "ωB97M-V_charge_e": 0.377, "B3LYP-D4_bond_length_Å": 0.969}, "ωB97M-V_levels_eV": {"highest filled": -8.744, "lowest empty": 0.868}, "ωB97M-V_dipole_D": 4.36, "ωB97M-V_SMD_solvation_energy_kJ_per_mol": -923.9, "CCSD_T1_diagnostic": 0.0153, "B3LYP-D4_zero_point_energy_kJ_per_mol": 218.5, "symmetry_number": 4, "searched": {"relaxations by the learned potential": 396, "constitutions ranked by DFT": 38, "forms that DFT began to relax": 11}, "other_forms": [{"form": "[GeO(HO₂)(OH)₃]²⁻", "spin": "singlet", "shape": "trigonal bipyramidal", "donors": {"O of HO₂": 1, "OH": 3, "O": 1}, "the_ligands'_movable_protons_are_on": {"O": 1}, "free_energy_above_it_with_no_outer_waters_kJ_per_mol": {"ωB97M-V": 18.4, "PBE0-D3(BJ)": 10.2, "r²SCAN-D4": 18.5, "LC-ωPBE-D3(BJ)": 11.0}}, {"form": "[Ge(O₂)(OH)₄]²⁻", "spin": "singlet", "shape": "trigonal bipyramidal", "donors": {"O of O₂": 1, "OH": 4}, "free_energy_above_it_with_no_outer_waters_kJ_per_mol": {"ωB97M-V": 23.3, "PBE0-D3(BJ)": 17.4, "r²SCAN-D4": 24.7, "LC-ωPBE-D3(BJ)": 16.4}}], "B3LYP-D4_harmonic_wavenumbers_cm⁻¹": "57 159 191 196 206 232 234 251 277 280 287 297 303 316 335 402 408 445 499 507 513 555 746 822 845 850 857 872 909 1468 3181 3796 3804 3806 3808 3808", "B3LYP-D4_atoms_Å": "Ge 0.000 0.000 0.000; O 2.879 0.142 0.150; O 1.794 -0.844 0.091; O 0.056 0.291 1.888; O 0.873 1.722 -0.233; O -1.738 0.757 -0.069; O 0.043 -0.263 -1.893; O -0.691 -1.750 0.211; H 2.357 0.980 -0.006; H 0.898 -0.062 2.210; H 0.856 1.914 -1.183; H -1.644 1.720 -0.102; H -0.825 -0.003 -2.233; H -0.805 -1.902 1.160", "its_clusters_with_outer_waters": [{"hydrogen_bonds_given_to_the_outer_waters": 3, "hydrogen_bonds_taken_from_them": 10, "ωB97M-V_charge_on_them_e": -0.71, "B3LYP-D4_bonds_to_the_centre_Å": {"O of HO₂": [2.028], "OH": [1.872, 1.886, 1.904, 1.917, 1.918]}, "ωB97M-V_chemical_potential_less_that_with_no_outer_waters_kJ_per_mol": -37.3}], "the_first_cluster's_B3LYP-D4_atoms_Å": "Ge 0.000 0.000 0.000; O 2.905 0.326 0.082; O 1.894 -0.722 0.050; O 0.083 0.208 1.904; O 0.778 1.745 -0.171; O -1.780 0.676 0.012; O -0.024 -0.114 -1.882; O -0.459 -1.810 0.136; H 2.319 1.125 -0.066; H 0.558 -0.556 2.269; H 0.630 2.076 -1.075; H -1.957 1.101 0.864; H -0.128 -1.030 -2.178; H -1.017 -1.993 0.917; O 1.161 3.948 1.321; H 2.008 4.307 1.017; H 1.007 3.142 0.755; O -0.051 2.305 -3.035; H -0.932 2.562 -2.685; H -0.010 1.344 -2.798; O 3.577 0.602 2.809; H 3.421 0.532 1.840; H 2.836 1.176 3.114; O 1.291 2.101 3.418; H 0.801 1.432 2.872; H 1.329 2.878 2.818; O 2.379 -1.978 2.372; H 2.196 -1.611 1.464; H 2.814 -1.221 2.815; O 0.031 -3.317 -2.037; H -0.231 -2.864 -1.194; H 0.986 -3.100 -2.107; O 2.701 -2.361 -1.911; H 2.409 -1.722 -1.202; H 2.892 -1.805 -2.681; O -2.114 -2.465 2.452; H -1.283 -2.814 2.855; H -2.221 -1.577 2.861; O -3.713 -1.283 0.217; H -3.026 -0.582 0.089; H -3.305 -1.871 0.876; O -2.167 0.179 3.353; H -1.311 0.250 2.846; H -1.927 0.320 4.280; O -2.500 2.631 -1.698; H -3.263 2.305 -2.198; H -2.255 1.884 -1.083; O 0.296 -3.303 3.530; H 1.042 -2.782 3.134; H 0.327 -3.103 4.477"}], "run_times": ["a search by a learned potential (OrbMol-v2, with a cheap continuum), with single points by B3LYP-D4 in C-PCM water in PySCF, 4 runs (3 to 14 atoms): 18 to 159 s each on 8 vCPUs (AMD EPYC, Intel Xeon).", "relaxation of the likeliest forms by B3LYP-D4 in C-PCM water, in PySCF, 4 runs (11 to 14 atoms): 67 to 311 s each on 8 vCPUs (AMD EPYC, Intel Xeon).", "a search by a learned potential (OrbMol-v2, with a cheap continuum), with single points and forces by B3LYP-D4 in C-PCM water in PySCF, 3 runs (13 to 14 atoms): 103 to 259 s each on 8 vCPUs (AMD EPYC, Intel Xeon).", "relaxation of the likeliest forms by B3LYP-D4 in C-PCM water, in PySCF, 2 runs (3 to 4 atoms): 17 to 22 s each on 4 vCPUs (AMD EPYC).", "vibrations by B3LYP-D4 in C-PCM water, in PySCF, 4 runs (3 to 11 atoms): 5 to 294 s each on 4 vCPUs (AMD EPYC).", "def2-TZVPD single points in PySCF, in four functionals in SMD water, and in ωB97M-V also in C-PCM and a vacuum, 10 runs (3 to 14 atoms): 11 to 247 s each on 4 vCPUs (AMD EPYC, Intel Xeon).", "vibrations by B3LYP-D4 in C-PCM water, in PySCF, 2 runs (13 to 14 atoms): 119 to 164 s each on 16 vCPUs (AMD EPYC, Intel Xeon).", "a search of outer waters by a learned potential (OrbMol-v2, with a cheap continuum), 7 runs (40 to 50 atoms): 629 to 940 s each on 32 vCPUs (AMD EPYC, Intel Xeon).", "relaxation with outer waters by B3LYP-D4 in C-PCM water, in PySCF, 7 runs (40 to 50 atoms): 251 to 916 s each on 16 vCPUs (AMD EPYC, Intel Xeon).", "vibrations with outer waters by B3LYP-D4 in C-PCM water, in PySCF, 11 runs (40 to 50 atoms): 796 to 1,856 s each on 32 vCPUs (AMD EPYC, Intel Xeon).", "def2-TZVPD single points in PySCF, in three functionals in SMD water, 4 runs (49 to 50 atoms): 941 to 1,138 s each on 16 vCPUs (AMD EPYC).", "def2-TZVPD single points in PySCF, in three functionals in SMD water, 3 runs (40 atoms): 822 to 1,223 s each on 8 vCPUs (AMD EPYC)."]}